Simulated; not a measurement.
{"formula": "Ta4CoNi", "space_group": "P4/mcc", "property": "electric field gradients and quadrupole couplings", "method": {"name": "r²SCAN", "program": "our DFT code", "known_error": "In our tests on 74 crystals, 83 quadrupole couplings of various elements lay typically 10% from the measured ones, and within 25% four times in five, though small ones can be far off."}, "notes": ["The gradients are for atoms at rest. Vzz is the tensor's principal value of largest size. A coupling is the size of eQVzz/h, for the isotope's tabulated quadrupole moment Q (Stone, IAEA, INDC(NDS)-0833, 2021).", "Spin–orbit coupling is left out, which can move the gradients at and beside Ta. In our tests it moved some heavy elements' by next to nothing, and Bi's in Bi₂Se₃ by over half.", "The gradient at Ni is less sure than the known error says. In our repeats of gradients over 0.3 × 10²¹ V/m² that passed our other checks, our DFT code's and VASP's sizes differed by over a quarter at 17 of 48 sites of Ni and 12 of 44 of Ir, against 4% of all others."], "caution": "Some of these results are doubtful; see the notes after them.", "values": {"sites": {"Ta": {"Vzz_1e21_V_per_m2": 9.49, "asymmetry": 0.73, "isotope": "181Ta", "quadrupole_coupling_size_MHz": 727, "highest_NQR_line_MHz": 147}, "Co": {"Vzz_1e21_V_per_m2": 0.81, "asymmetry": 0.0, "Vzz_axis": "along c (towards a neighbouring Co)", "isotope": "59Co", "quadrupole_coupling_size_MHz": 8.19, "highest_NQR_line_MHz": 1.75}, "Ni": {"Vzz_1e21_V_per_m2": 3.77, "asymmetry": 0.0, "isotope": "61Ni", "quadrupole_coupling_size_MHz": 14.8, "highest_NQR_line_MHz": 7.38}}}, "structure": {"cell": {"a": 6.137, "c": 4.901}, "sites": [["Ta", "8m", 0.1574, 0.337, 0], ["Co", "2a", 0, 0, 0.25], ["Ni", "2c", 0.5, 0.5, 0.25]], "relaxed_in": "r²SCAN", "starting_structure": "a calculated one from the Alexandria database"}, "ground_state": {"method": "r²SCAN", "program": "our DFT code", "energy_above_hull_meV_per_atom": 0, "magnetic_order": "none"}, "notes_on_the_results": {"notes": ["By Löwdin's projections, Co's d orbitals hold 7.84 electrons, and dxy + dx²−y² − (dxz + dyz)/2 − dz² is +0.07, with z along the axis of Vzz. These counts move charge from anions to cations, so they compare only between sites with like neighbours, and to about 0.03 electron. A positive imbalance makes Vzz more positive, but uneven p orbitals, which aren't counted, often outweigh it.", "At Ta and Ni, a coarser mesh of k-points may change the gradient by up to a quarter, or by 0.04 × 10²¹ V/m² where it is small."]}, "run_times": {"this_property": ["Our DFT code, r²SCAN single point with electric field gradients (12 atoms, 1,008 k-points): 10 s on 16 vCPUs (AMD EPYC).", "Our DFT code, r²SCAN single point with electric field gradients (12 atoms, 448 k-points): 39 s on 4 vCPUs (Intel Xeon).", "Our DFT code, r²SCAN single point (12 atoms, 448 k-points): 54 s on 4 vCPUs (Intel Xeon).", "Together these used 8.9 vCPU-minutes."]}}